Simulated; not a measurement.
{"formula": "Sr2Mg3Pd2", "space_group": "C2/m", "property": "orbital make-up of the electronic states", "method": {"name": "r²SCAN, with Löwdin's projections of the states", "program": "our DFT code", "known_error": "In our tests on 61 crystals, our DFT code and VASP agreed within 0.05 eV on a centre and 1 point on a share nine times in ten, but another choice of orbitals often changes a share by 10 to 60% of itself, and typically moves a centre by 0.1 eV, or by 0.3 for an early metal's d and 0.7 for a metal's p."}, "notes": ["Our DFT code projects the states on free atoms' orbitals, made orthogonal by Löwdin's method, and our own script averages over energy, so counts and shares are approximate.", "A shell's centre is the mean energy of the middle 80% of its filled states, over all its element's atoms, and its marks are the means around their 10% and 90% points. Its count includes its share of the bonds, so a formally empty shell has one too.", "Energies are from the Fermi level, and states are counted down to −12 eV. A shell may have gaps between its marks, so its centre is a mean and needn't be a level. Weight in a distant band can pull a mark far out, and the centre too.", "Densities of states are of both spins, and are converged to about 5%, except beside narrow peaks and in dips. Those at the Fermi level are averaged over about 0.1 eV, so beside a steep edge they take in its tail.", "The empty d shell of Sr is projected on for the shares, and not for the counts.", "The d shell of Sr is wide enough to take in part of the neighbours' states, so its weight at the Fermi level can be too high."], "caution": "Some of these results are doubtful; see the notes after them.", "structure": {"cell": {"a": 11.308, "b": 4.36, "c": 7.951, "beta": 115.82}, "sites": [["Sr", "4i", 0.3598, 0, 0.2211], ["Mg", "2a", 0, 0, 0], ["Mg", "4i", 0.1475, 0, 0.4323], ["Pd", "4i", 0.3642, 0, 0.7912]], "relaxed_in": "r²SCAN", "starting_structure": "a calculated one from the Alexandria database"}, "values": {"filled_shells": {"Pd 4d": {"electrons_per_atom": 9.7, "centre_eV": -2.97, "lower_mark_eV": -3.6, "upper_mark_eV": -2.4}}, "states_at_the_fermi_level_per_eV_per_atom": 0.52, "mean_states_per_eV_per_atom_in_ranges_from_the_fermi_level": {"−1.5 to 0 eV": 0.41, "−0.3 to 0 eV": 0.43, "0 to 0.3 eV": 0.51, "0 to 1.5 eV": 0.59}, "shares_at_the_fermi_level_percent": {"Sr 4d": 40, "Pd 4d": 6, "the rest": 53}, "states_at_the_fermi_level_per_eV_per_atom_of_its_element": {"Sr 4d": 0.74, "Pd 4d": 0.12}}, "ground_state": {"method": "r²SCAN", "program": "our DFT code", "energy_above_hull_meV_per_atom": 11, "magnetic_order": "none"}, "notes_on_the_results": {"notes": ["Within 1.5 eV of the Fermi level the density of states, per eV and atom and averaged over about 0.1 eV, is highest (0.82) at +1.00 eV. Within 1.5 eV of the Fermi level it is lowest (0.36) at −1.40 eV.", "The rest of the states lies in shells that aren't named, such as most elements' outer s, or in no orbital, as between the atoms. At the Fermi level it is so large that the named shells are a poor description. Most metals' empty p shells aren't projected on, so their neighbours' counts and shares take in part of that weight."]}, "run_times": {"this_property": ["Our DFT code, r²SCAN single point with density of states, 2 runs (7 atoms, 9×9×9 k-mesh, 17×17×17 k-mesh for the density of states): 53 to 69 s each on 16 vCPUs (AMD EPYC).", "Of these, the runs added for the analysis of the shells (methods run: r²SCAN) used 14 vCPU-minutes.", "Of these, the runs added for the analysis of the Fermi level (methods run: r²SCAN) used 18 vCPU-minutes.", "A calculation may also rest on runs that weren't added for it."]}}